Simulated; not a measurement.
{"formula": "Mg4Ga5", "space_group": "C2/m", "property": "orbital make-up of the electronic states", "method": {"name": "r²SCAN, with Löwdin's projections of the states", "program": "our DFT code", "known_error": "In our tests on 61 crystals, our DFT code and VASP agreed within 0.05 eV on a centre and 1 point on a share nine times in ten, but another choice of orbitals often changes a share by 10 to 60% of itself, and typically moves a centre by 0.1 eV, or by 0.3 for an early metal's d and 0.7 for a metal's p."}, "notes": ["Our DFT code projects the states on free atoms' orbitals, made orthogonal by Löwdin's method, and our own script averages over energy, so counts and shares are approximate.", "A shell's centre is the mean energy of the middle 80% of its filled states, over all its element's atoms, and its marks are the means around their 10% and 90% points. Its count includes its share of the bonds, so a formally empty shell has one too.", "Energies are from the Fermi level, and states are counted down to −17 eV. A shell may have gaps between its marks, so its centre is a mean and needn't be a level. Weight in a distant band can pull a mark far out, and the centre too.", "Densities of states are of both spins, and are converged to about 5%, except beside narrow peaks and in dips. Those at the Fermi level are averaged over about 0.1 eV, so beside a steep edge they take in its tail.", "The rest of the states lies in shells that aren't named, such as most elements' outer s, or in no orbital, as between the atoms. Most metals' empty p shells aren't projected on, so their neighbours' counts and shares take in part of that weight."], "values": {"filled_shells": {"Ga 4s": {"electrons_per_atom": 1.4, "centre_eV": -6.18, "lower_mark_eV": -9.5, "upper_mark_eV": -1.7}, "Ga 4p": {"electrons_per_atom": 2.7, "centre_eV": -3.29, "lower_mark_eV": -7.6, "upper_mark_eV": -0.7}}, "states_at_the_fermi_level_per_eV_per_atom": 0.29, "mean_states_per_eV_per_atom_in_ranges_from_the_fermi_level": {"−1.5 to 0 eV": 0.33, "−0.3 to 0 eV": 0.29, "0 to 0.3 eV": 0.28, "0 to 1.5 eV": 0.34}, "shares_at_the_fermi_level_percent": {"Ga 4p": 63, "Ga 4s": 17, "the rest": 20}, "states_at_the_fermi_level_per_eV_per_atom_of_its_element": {"Ga 4s": 0.088, "Ga 4p": 0.33}}, "structure": {"cell": {"a": 9.62, "b": 4.211, "c": 9.605, "beta": 118.16}, "sites": [["Mg", "4i", 0.0776, 0, 0.3869], ["Mg", "4i", 0.3123, 0, 0.7959], ["Ga", "2a", 0, 0, 0], ["Ga", "4i", 0.3535, 0, 0.1056], ["Ga", "4i", 0.3636, 0, 0.3818]], "relaxed_in": "r²SCAN", "starting_structure": "a calculated one from the Alexandria database"}, "ground_state": {"method": "r²SCAN", "program": "our DFT code", "energy_above_hull_meV_per_atom": 65, "magnetic_order": "none"}, "notes_on_the_results": {"notes": ["Within 1.5 eV of the Fermi level the density of states, per eV and atom and averaged over about 0.1 eV, is highest (0.42) at +1.20 eV. Within 1.5 eV of the Fermi level it is lowest (0.28) at −0.10 eV."]}, "run_times": {"this_property": ["Our DFT code, r²SCAN single point with density of states (9 atoms, 10×10×10 k-mesh, 18×18×18 k-mesh for the density of states): 81 s on 16 vCPUs (AMD EPYC)."]}}